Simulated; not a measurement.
{"formula": "ZnNbO3F", "space_group": "C2/m", "property": "spin–orbit splittings at the band edges", "method": {"name": "r²SCAN with spin–orbit coupling", "program": "dft", "known_error": "In our tests on 11 semiconductors with no atom heavier than tellurium, r²SCAN's split-off energies were typically 5% under the measured ones (in Carrier and Wei, arXiv:cond-mat/0403409), while its gaps are usually too narrow, and its spin splittings have had only one test against measurement (Sakano et al., arXiv:1205.3005)."}, "notes": ["The bands, and so the gap, were made self-consistent with spin–orbit coupling, with no atom moved.", "The crystal has an inversion, which with time reversal keeps every level twofold, so no band's spins are split.", "Coordinates of k are in the reciprocal axes of the conventional cell.", "The remaining notes are on the crystal's structure and ground state.", "In a wide-gap oxide of Ti, V, Nb, Ta, Mo or W, the gap in r²SCAN is typically 0 to 15% below the measured edge of absorption, by our tests."], "structure": {"cell": {"a": 13.351, "b": 3.801, "c": 6.634, "beta": 107.28}, "sites": [["Zn", "4i", 0.0891, 0, 0.203], ["Nb", "4i", 0.1824, 0, 0.7856], ["O", "4i", 0.0661, 0, 0.8831], ["O", "4i", 0.1286, 0, 0.5078], ["O", "4i", 0.2748, 0, 0.1481], ["F", "4i", 0.3467, 0, 0.7843]], "relaxed_in": "r²SCAN", "starting_structure": "a calculated one from the Open Quantum Materials Database"}, "values": {"r²SCAN_gap_without_the_coupling_eV": 4.16, "r²SCAN_gap_with_the_coupling_eV": 4.15, "valence_top_at": "near k = (0.97, 0.19, 0)", "conduction_bottom_at": "near k = (0.42, 0, −0.33)", "valence_spin_splitting_meV": 0, "valence_spin_splitting_coefficient_α_eV_Å": 0, "conduction_spin_splitting_meV": 0, "conduction_spin_splitting_coefficient_α_eV_Å": 0}, "ground_state": {"method": "r²SCAN", "program": "dft", "energy_above_hull_meV_per_atom": 21, "magnetic_order": "none"}, "notes_on_the_results": {"notes": ["Without the coupling, neither edge is a threefold level that lies clear of the other bands, so no split-off energy is given.", "The remaining notes are on the crystal's structure and ground state.", "The crystal's relaxation began in space group P-1 with 12 atoms in the primitive cell, and ended within 0.03 Å of the higher symmetry of space group C2/m."]}, "run_times": {"this_property": ["r²SCAN+SOC single point with band energies (12 atoms, 60 k-points, with a search for the band edges over many further k-points): 13 s on 16 vCPUs (AMD EPYC)."]}}